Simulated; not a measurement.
{"formula": "Bi2TeSe2", "space_group": "R-3m", "property": "point defect", "of": {"defect": "Se on Bi's site"}, "method": {"name": "HSE06 supercell at one k-point, with the atoms held where r²SCAN+rVV10 left them after a search in PBEsol, and corrected for its size", "program": "VASP 6.6.1, with our DFT code for the band gap and the permittivities, and pydefect 0.10.1 for the correction", "known_error": "This sort of defect wasn't checked systematically, but donors' levels deeper than 0.1 eV were 0.3 eV from measured ones on average, and anion vacancies' 0.5 eV."}, "notes": ["Charges from +1 to −1 were calculated, in a supercell of 50 atoms whose images lie 11.2 Å apart. There, at one mean-value k-point, away from Γ, VASP relaxed ten defect structures with PBEsol, and then, with r²SCAN+rVV10, the best at each charge that the defect held. A relaxation stops, often at its first step in the second functional, once it is predicted to gain under 4 meV more in the first or 8 meV in the second, and that gain is counted. One that runs out of steps may have up to 50 meV left. The size correction (after Kumagai and Oba) uses a static permittivity of 16 to 104 by axis.", "The remaining notes are on the crystal's structure and ground state.", "The ground state's two gaps alone don't show whether spin–orbit coupling has inverted the bands.", "Without spin–orbit coupling, the gap in r²SCAN+rVV10 of a compound of Pb, Bi or Po can be far wider than the real one, as it is in PbTe and Bi₂Te₃.", "With spin–orbit coupling a gap in r²SCAN+rVV10 is usually too narrow, unless the bands are inverted, so it needn't be nearer the real one than the gap without."], "caution": "Some of these results are doubtful; see the notes after them.", "structure": {"cell": {"a": 4.236, "c": 29.873}, "sites": [["Bi", "6c", 0, 0, 0.4043], ["Te", "3a", 0, 0, 0], ["Se", "6c", 0, 0, 0.2122]], "relaxed_in": "r²SCAN+rVV10", "starting_structure": "a calculated one from the Materials Project"}, "values": {"host_band_gap_eV": 1.19, "stable_charges": [1, -1], "transition_levels": [{"charges": "+1/-1", "above_valence_band_eV": 0.48, "below_conduction_band_eV": 0.72}]}, "ground_state": {"method": "r²SCAN+rVV10", "program": "our DFT code", "energy_above_hull_meV_per_atom": 41, "magnetic_order": "none"}, "notes_on_the_results": {"notes": ["VASP then ran HSE06 on three of the defect's structures and on the perfect cell, with the atoms held. Those are the states that were stable in r²SCAN or might become so, and the hybrid hasn't tested any other charge. The valence-band top is the perfect cell's highest level, moved by r²SCAN's step from its k-point to the true top, and the gap of 1.2 eV is HSE06's by our DFT code. These values leave out spin–orbit coupling, which narrows the ground state's gap by 0.92 eV.", "As the Fermi level rises through the gap, the defect's charge goes from +1 to −1. (+1/−1) lies 0.48 eV above the valence-band top and 0.72 eV below the conduction-band bottom. It takes more than one electron at once (negative U), and there the charge 0 lies 0.14 eV higher.", "Counting from the valence-band top, the study from r²SCAN+rVV10's energies, in the same gap, has (+1/−1) at 0.47 eV.", "At a charge of +1, it has 3 Se at 2.57 to 2.62 Å and 3 Te at 3.02 Å, where Bi had 3 Se at 2.87 Å and 3 Te at 3.24 Å. At a charge of −1, it has 3 Se at 2.55 to 2.64 Å, where Bi had 3 Se at 2.87 Å and 3 Te at 3.24 Å, and lies 1.3 Å off the site.", "Places off the site weren't searched at a charge of +1, and so small an ion may lie lower at one. Only the nearest neighbours are listed, so longer bonds may be left out.", "The remaining notes are on the crystal's structure and ground state.", "Another structure of this formula, one from the Materials Project in space group R3m, lies 40 meV per atom below the crystal."]}, "run_times": {"this_property": ["Our DFT code, r²SCAN single point, 2 runs (5 atoms): 6 s (81 k-points) and 6 s (338 k-points) on 4 vCPUs (Intel Xeon).", "Our DFT code, r²SCAN single point with band energies, 4 runs (5 atoms): from 5 s (121 k-points, bands at 4 k-points) to 8 s (81 k-points, bands at 59 k-points) on 4 vCPUs, summing to 26 s.", "Our DFT code, HSE06 single point with band energies (5 atoms, 100 k-points, bands at 7 k-points): 65 s on 16 vCPUs (AMD EPYC).", "Our DFT code, r²SCAN DFPT Γ-point phonons, permittivity and Born charges with their ground state (5 atoms, 200 k-points, 1,350-point k-mesh for the density and further k-points of its own for the field's response): 44 s on 16 vCPUs (AMD EPYC).", "pydefect, finite-size charge corrections, 11 runs: 2 to 3 s each on 4 vCPUs, summing to 27 s.", "Its runs, timed or not, include those on the perfect crystal, and the semilocal search for the defect's structures."]}}